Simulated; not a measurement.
{"formula": "SrRuTaO6", "space_group": "P312", "property": "relaxed structure and formation energy", "method": {"name": "r²SCAN", "program": "dft", "known_error": "On oxides and halides in our tests, it missed measured formation enthalpies by 0.07 eV per atom and volumes by 1% on average. Its competing phases and elements may have used one too. Put on one zero, their energies agreed within 0.13 meV per atom in nine of ten, but about one magnetic run in fifty ended in another state."}, "notes": ["A learned potential took the relaxation's first steps, and DFT finished it. No distortion of lower symmetry was looked for, except any that an order of spins or orbitals brings, so the crystal may be unstable against one.", "The values with spin–orbit coupling rest on a further run, with no atom moved and the spins started along c. All the others leave it out.", "The hull is built from a list of measured and predicted phases of these elements, in the same method. Most of those were relaxed by a learned potential and then loosely by DFT, which in a few left the potential's cell as it was.", "In our tests the cohesive energies of 22 transition metals missed by 0.4 eV per atom on average, and a compound carries its elements' errors in proportion.", "The formation energy is relative to fcc Sr (ferromagnetic in r²SCAN, unlike the real metal; the moments lower that metal by about 8 meV per Sr atom), hcp Ru, bcc Ta and O₂ molecules.", "Our list of phases has no other structure of this formula, so none was compared.", "Its gap is called direct or indirect in the zone of the magnetic cell, which is twice as large as the crystal's primitive cell and folds its bands.", "The magnetic orders were compared without spin–orbit coupling, which is strong on Ru, and can change which is lowest.", "r²SCAN can choose the wrong magnetic order, or give one to a crystal that really has none."], "caution": "Some of these results are doubtful; see the notes after them.", "structure": {"cell": {"a": 5.239, "c": 5.355}, "sites": [["Sr", "1a", 0, 0, 0], ["Ru", "1d", "1/3", "2/3", 0.5], ["Ta", "1f", "2/3", "1/3", 0.5], ["O", "6l", 0.0046, 0.3794, 0.297]], "relaxed_in": "r²SCAN", "before_relaxation": {"source": "a calculated one from the Alexandria database", "space_group": "P312", "cell": {"a": 5.292, "c": 5.422}, "sites": [["Sr", "1a", 0, 0, 0], ["Ru", "1d", "1/3", "2/3", 0.5], ["Ta", "1f", "2/3", "1/3", 0.5], ["O", "6l", 0.003, 0.3776, 0.2967]]}}, "values": {"formation_energy_eV_per_atom": -2.43, "energy_above_hull_meV_per_atom": 51, "cohesive_energy_eV_per_atom": 6.11, "band_gap_eV": 1.55, "gap_is_direct": false, "least_direct_gap_eV": 1.59, "density_g_per_cm3": 6.08, "volume_Å3_per_atom": 14.14, "magnetic_order": "antiferromagnetic", "kind_of_order_is_decided_in_this_method": true, "net_moment_μB_per_formula_unit": 0.0, "formation_energy_with_spin_orbit_eV_per_atom": -2.429, "band_gap_with_spin_orbit_eV": 1.53, "dimensions_of_bonding": 3, "is_polar": false, "nearest_neighbours_Å": {"Ru–O": 1.95, "Ta–O": 1.99, "Sr–O": 2.54}, "neighbours": {"Sr": "6 O at 2.54 Å [SrO₆ octahedron, angles 85 to 96°]", "Ru": "6 O at 1.95 Å [RuO₆ octahedron, angles 81 to 96°]", "Ta": "6 O at 1.99 Å [TaO₆ octahedron, angles 79 to 96°]", "O": "1 Ru at 1.95 Å, 1 Ta at 1.99 Å (Ru–O–Ta 100°) and 1 Sr at 2.54 Å"}, "shortest_distances_of_other_pairs_Å": {"Ru–Ta": 3.02}, "lowest_mixture_of_other_formulas": [{"formula": "SrRu2O6", "space_group": "P-31m", "share_of_atoms": 0.5, "formation_energy_eV_per_atom": -1.666, "structure_is_from": "the Materials Project"}, {"formula": "SrTa2O6", "space_group": "Pnma", "share_of_atoms": 0.5, "formation_energy_eV_per_atom": -3.296, "structure_is_from": "the Materials Project"}], "energy_above_that_mixture_meV_per_atom": 51}, "notes_on_the_results": {"notes": ["Through its 6 O, Sr shares corners with 6 Ru and 6 Ta. Through its 6 O, Ru shares edges with 3 Ta, and corners with 6 Sr. Through its 6 O, Ta shares edges with 3 Ru, and corners with 6 Sr.", "A non-collinear magnetic order, of which none was calculated, is likely to be lower.", "Without a U, the gap in r²SCAN of a compound with moments on an open d shell can be several times too narrow."]}, "run_times": {"relaxation_and_ground_state": ["The learned potential PET-MAD, first guess at the structure, which DFT may not use (9 atoms): 16 s on 4 vCPUs (AMD EPYC).", "r²SCAN single point, 10 runs: from 7 s (9 atoms, 81 k-points, light settings) to 29 s (9 atoms, 384 k-points, spin-polarised) on 4 vCPUs (AMD EPYC), summing to 3.0 min.", "r²SCAN single point, 2 runs (spin-polarised): 20 s (18 atoms, 192 k-points) and 28 s (36 atoms, 48 k-points, light settings) on 16 vCPUs (AMD EPYC).", "r²SCAN relaxation (9 atoms, 81 k-points, spin-polarised, 5 steps): 20 s on 4 vCPUs (AMD EPYC).", "r²SCAN relaxation (18 atoms, 192 k-points, spin-polarised, 4 steps): 33 s on 16 vCPUs (AMD EPYC).", "r²SCAN single point with band energies, 3 runs (18 atoms, 192 k-points, spin-polarised): from 29 s (bands at 39 k-points) to 52 s (bands at 109 k-points) on 16 vCPUs (AMD EPYC), summing to 1.8 min.", "r²SCAN single point with band energies (18 atoms, 24 k-points, bands at 12 k-points, spin-polarised): 24 s on 4 vCPUs (AMD EPYC).", "r²SCAN+SOC single point with band energies (18 atoms, 24 k-points, bands at 12 k-points): 43 s on 16 vCPUs (AMD EPYC).", "Together these used 78 vCPU-minutes."]}}